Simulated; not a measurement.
{"formula": "Bi4Ge3O12", "space_group": "I-43d", "property": "the elastic constants, and the bulk, shear and Young's moduli", "method": {"name": "small strains, starting from the crystal as relaxed in rVV10", "program": "VASP 6.6.1", "run_in": "rVV10", "as_run": ["VASP strained the relaxed crystal, in rVV10."], "in_general": "The cell is strained slightly along each independent direction, its atoms are relaxed, and the elastic constants are read from the stresses, in the ground state's own method and magnetic order. The moduli are Hill's means for a dense polycrystal at 0 K. They say how a perfect crystal gives at first, and nothing of when it yields or breaks. Our DFT code, VASP or ABINIT gives the forces and stresses, and our own scripts fit the constants to them. Outside our DFT code they also relax the atoms, and they correct VASP's stress for its cutoff."}, "notes": ["VASP strained the relaxed crystal, in rVV10."], "structure": {"cell": {"a": 10.633}, "sites": [["Bi", "16c", 0.084, 0.084, 0.084], ["Ge", "12a", 0.375, 0, 0.25], ["O", "48e", 0.0407, 0.126, 0.6766]], "relaxed_in": "rVV10", "starting_structure": "a measured one from the Crystallography Open Database"}, "values": {"bulk_modulus_in_GPa": 58, "shear_modulus_in_GPa": 41, "Young's_modulus_in_GPa": 100}, "notes_on_the_results": {"notes": ["Elastic constants in GPa (atoms relaxed under strains of about 1%): C₁₁ = 118, C₁₂ = 28.1, C₄₄ = 38.6.", "A polycrystal, by Hill's mean: bulk modulus 58.0 GPa, shear modulus 41.0 GPa, Young's modulus 99.6 GPa, Poisson's ratio 0.21."]}, "run_times": {"this_calculation": ["The learned potential PET-OMat, finite-difference Hessian to precondition DFT's relaxation, 3 runs (38 atoms): 8 to 18 s each on 4 vCPUs (AMD EPYC), summing to 43 s.", "VASP, rVV10 relaxation in a fixed cell for the elastic constants, 3 runs (38 atoms, 32 k-points): from 6.9 min (2 steps) to 23 min (3 steps) on 32 vCPUs (AMD EPYC), summing to 43 min.", "Together these used 23 vCPU-hours."]}}